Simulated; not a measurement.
{"formula": "MnPS3", "space_group": "C2/m", "property": "cell", "units": {"volume": "Å³ per atom", "a": "Å", "b": "Å", "c": "Å", "β": "degrees"}, "notes": ["A calculated cell leaves out zero-point and thermal expansion, unless its method names them.", "The starting structure is a calculated one from the Materials Project, with 10 atoms in the primitive cell.", "The ground states with a U are in PBE+U (U = 3.9 eV on Mn).", "Each ground state has the lowest of a few collinear magnetic orders, which needn't be the real crystal's.", "A method without structure_from relaxed the crystal itself. Its time sums all of its runs on this crystal, with any search of magnetic orders. A method with structure_from starts from that ground state, whose runs its time leaves out, and so does one with relaxed_again_from, which then relaxes the crystal by its own method. Runs on elements and free atoms, which many crystals share, are mostly left out too. Machines differ, so like runs' times can differ severalfold. K-points are counted before symmetry."], "caution": "Some of these results are doubtful; see the notes after them.", "calculated": {"the local density approximation": [{"method": "LDA", "program": "our DFT code", "caution": "Some of these results are doubtful; see the notes after them.", "values": {"volume": 16.62, "a": 6.284, "b": 9.317, "c": 6.073, "β": 110.77}, "magnetic_order": "none", "vCPU_hours": 4.8, "longest_run": "Our DFT code, LDA relaxation (20 atoms, 120 k-points, spin-polarised, 12 steps): 1.7 min on 16 vCPUs (AMD EPYC)", "notes_on_the_results": {"notes": ["Magnetism: no moments. But a rougher run with a net moment of 1 μB held in the primitive cell lay 9.2 meV per atom lower, so a state with moments probably lies lower."]}}], "GGAs": [{"method": "AM05", "program": "VASP 6.6.1", "caution": "Some of these results are doubtful; see the notes after them.", "values": {"volume": 31.04, "a": 5.971, "b": 10.343, "c": 10.59, "β": 108.34}, "magnetic_order": "antiferromagnetic"}, {"method": "BLYP", "program": "our DFT code", "caution": "Some of these results are doubtful; see the notes after them.", "values": {"volume": 41.61, "a": 6.207, "b": 10.749, "c": 12.706, "β": 101}, "magnetic_order": "antiferromagnetic", "vCPU_hours": 2.0, "longest_run": "Our DFT code, BLYP relaxation (10 atoms, 180 k-points, spin-polarised, 27 steps): 1.9 min on 16 vCPUs (Intel Xeon)"}, {"method": "PBE", "program": "VASP 6.6.1", "values": {"volume": 23.75, "a": 6.06, "b": 10.498, "c": 7.739, "β": 105.29}, "magnetic_order": "antiferromagnetic"}, {"method": "PBE", "program": "our DFT code", "values": {"volume": 23.75, "a": 6.059, "b": 10.497, "c": 7.741, "β": 105.29}, "magnetic_order": "antiferromagnetic", "vCPU_hours": 1.0, "longest_run": "Our DFT code, PBE relaxation (10 atoms, 48 k-points, spin-polarised, 11 steps): 66 s on 4 vCPUs (Intel Xeon)"}, {"method": "PBEsol", "program": "our DFT code", "values": {"volume": 20.14, "a": 5.945, "b": 10.307, "c": 6.859, "β": 106.57}, "magnetic_order": "antiferromagnetic", "vCPU_hours": 1.3, "longest_run": "Our DFT code, PBEsol single point with band energies (10 atoms, 200 k-points, bands at 20 k-points, spin-polarised): 50 s on 4 vCPUs (Intel Xeon)"}, {"method": "PBEsol", "program": "VASP 6.6.1", "values": {"volume": 20.17, "a": 5.948, "b": 10.31, "c": 6.862, "β": 106.57}, "magnetic_order": "antiferromagnetic"}, {"method": "revPBE", "program": "our DFT code", "caution": "Some of these results are doubtful; see the notes after them.", "values": {"volume": 29.4, "a": 6.13, "b": 10.617, "c": 9.602, "β": 109.79}, "magnetic_order": "antiferromagnetic", "vCPU_hours": 0.94, "longest_run": "Our DFT code, revPBE relaxation (10 atoms, 30 k-points, spin-polarised, 17 steps): 82 s on 4 vCPUs (Intel Xeon)"}, {"method": "RPBE", "program": "our DFT code", "caution": "Some of these results are doubtful; see the notes after them.", "values": {"volume": 27.08, "a": 6.153, "b": 10.656, "c": 8.561, "β": 105.22}, "magnetic_order": "antiferromagnetic", "vCPU_hours": 0.96, "longest_run": "Our DFT code, RPBE single point (10 atoms, 144 k-points, spin-polarised): 33 s on 4 vCPUs (Intel Xeon)"}], "GGAs with dispersion forces": [{"method": "BEEF-vdW", "program": "VASP 6.6.1", "values": {"volume": 22.34, "a": 6.122, "b": 10.603, "c": 7.177, "β": 106.45}, "magnetic_order": "antiferromagnetic"}, {"method": "optB86b-vdW", "program": "VASP 6.6.1", "values": {"volume": 20.1, "a": 6.005, "b": 10.413, "c": 6.726, "β": 107.12}, "magnetic_order": "antiferromagnetic"}, {"method": "optB88-vdW", "program": "VASP 6.6.1", "values": {"volume": 20.51, "a": 6.048, "b": 10.486, "c": 6.77, "β": 107.17}, "magnetic_order": "antiferromagnetic"}, {"method": "PBE+D3", "program": "our DFT code", "caution": "Some of these results are doubtful; see the notes after them.", "values": {"volume": 19.46, "a": 5.954, "b": 10.33, "c": 6.623, "β": 107.19}, "magnetic_order": "antiferromagnetic", "vCPU_hours": 1.2, "longest_run": "Our DFT code, PBE+D3 single point with band energies (10 atoms, 200 k-points, bands at 216 k-points, spin-polarised): 61 s on 16 vCPUs (AMD EPYC)"}, {"method": "rev-vdW-DF2", "program": "VASP 6.6.1", "values": {"volume": 20.11, "a": 6.009, "b": 10.42, "c": 6.723, "β": 107.15}, "magnetic_order": "antiferromagnetic"}, {"method": "revPBE+D3", "program": "our DFT code", "caution": "Some of these results are doubtful; see the notes after them.", "values": {"volume": 18.66, "a": 5.909, "b": 10.262, "c": 6.453, "β": 107.51}, "magnetic_order": "antiferromagnetic", "vCPU_hours": 1.3, "longest_run": "Our DFT code, revPBE+D3 single point with band energies (10 atoms, 245 k-points, bands at 10 k-points, spin-polarised): 36 s on 4 vCPUs (Intel Xeon)"}, {"method": "rVV10", "program": "VASP 6.6.1", "values": {"volume": 20.57, "a": 6.071, "b": 10.526, "c": 6.744, "β": 107.31}, "magnetic_order": "antiferromagnetic"}, {"method": "vdW-DF-cx", "program": "VASP 6.6.1", "values": {"volume": 19.82, "a": 5.976, "b": 10.364, "c": 6.695, "β": 107.07}, "magnetic_order": "antiferromagnetic"}, {"method": "vdW-DF2", "program": "VASP 6.6.1", "values": {"volume": 22.49, "a": 6.226, "b": 10.786, "c": 7.009, "β": 107.13}, "magnetic_order": "antiferromagnetic"}, {"method": "vdW-DF3-opt2", "program": "VASP 6.6.1", "values": {"volume": 19.88, "a": 5.994, "b": 10.396, "c": 6.679, "β": 107.22}, "magnetic_order": "antiferromagnetic"}], "meta-GGAs": [{"method": "LAK", "program": "VASP 6.6.1", "values": {"volume": 21.73, "a": 6.139, "b": 10.636, "c": 6.955, "β": 106.9}, "magnetic_order": "antiferromagnetic"}, {"method": "MS2", "program": "VASP 6.6.1", "values": {"volume": 21.83, "a": 6.041, "b": 10.467, "c": 7.182, "β": 106.01}, "magnetic_order": "antiferromagnetic"}, {"method": "OFR2", "program": "VASP 6.6.1", "values": {"volume": 20.65, "a": 5.992, "b": 10.402, "c": 6.92, "β": 106.74}, "magnetic_order": "antiferromagnetic"}, {"method": "revTPSS", "program": "VASP 6.6.1", "caution": "Some of these results are doubtful; see the notes after them.", "values": {"volume": 25.48, "a": 6.026, "b": 10.437, "c": 8.403, "β": 105.39}, "magnetic_order": "antiferromagnetic"}, {"method": "r²SCAN", "program": "our DFT code", "values": {"volume": 21.49, "a": 6.063, "b": 10.505, "c": 7.035, "β": 106.45}, "magnetic_order": "antiferromagnetic", "vCPU_hours": 0.93, "longest_run": "Our DFT code, r²SCAN relaxation (10 atoms, 80 k-points, spin-polarised, 9 steps): 66 s on 16 vCPUs (AMD EPYC)"}, {"method": "r²SCAN", "program": "VASP 6.6.1", "values": {"volume": 21.47, "a": 6.063, "b": 10.504, "c": 7.03, "β": 106.47}, "magnetic_order": "antiferromagnetic"}, {"method": "r²SCAN", "program": "ABINIT 10.8.3", "values": {"volume": 21.51, "a": 6.066, "b": 10.514, "c": 7.032, "β": 106.45}, "magnetic_order": "antiferromagnetic"}, {"method": "r²SCAN+D3", "program": "our DFT code", "caution": "Some of these results are doubtful; see the notes after them.", "values": {"volume": 20.25, "a": 6.019, "b": 10.431, "c": 6.749, "β": 107.1}, "magnetic_order": "antiferromagnetic", "vCPU_hours": 0.89, "longest_run": "Our DFT code, r²SCAN+D3 relaxation (10 atoms, 180 k-points, spin-polarised, 2 steps): 26 s on 16 vCPUs (AMD EPYC)"}, {"method": "r²SCAN+D4", "program": "our DFT code", "values": {"volume": 20.5, "a": 6.031, "b": 10.451, "c": 6.803, "β": 106.98}, "magnetic_order": "antiferromagnetic", "vCPU_hours": 0.88, "longest_run": "Our DFT code, r²SCAN+D4 single point with band energies (10 atoms, 180 k-points, bands at 20 k-points, spin-polarised): 29 s on 16 vCPUs (Intel Xeon)"}, {"method": "r²SCAN+rVV10", "program": "our DFT code", "values": {"volume": 20.43, "a": 6.03, "b": 10.45, "c": 6.781, "β": 107.02}, "magnetic_order": "antiferromagnetic", "vCPU_hours": 0.9, "longest_run": "Our DFT code, r²SCAN+rVV10 single point with band energies (10 atoms, 180 k-points, bands at 119 k-points, spin-polarised): 23 s on 16 vCPUs (Intel Xeon)"}, {"method": "SCAN", "program": "VASP 6.6.1", "values": {"volume": 21.09, "a": 6.045, "b": 10.476, "c": 6.95, "β": 106.61}, "magnetic_order": "antiferromagnetic"}], "functionals with a Hubbard U": [{"method": "PBE+U", "program": "our DFT code", "values": {"volume": 24.64, "a": 6.147, "b": 10.645, "c": 7.798, "β": 105.01}, "magnetic_order": "antiferromagnetic", "vCPU_hours": 0.86, "longest_run": "Our DFT code, PBE+U relaxation (10 atoms, 48 k-points, spin-polarised, 12 steps): 76 s on 4 vCPUs (Intel Xeon)"}], "hybrid functionals": [{"method": "B3LYP", "program": "our DFT code", "caution": "Some of these results are doubtful; see the notes after them.", "values": {"volume": 35.93, "a": 6.192, "b": 10.724, "c": 11.125, "β": 103.41}, "magnetic_order": "antiferromagnetic", "vCPU_hours": 4.0, "longest_run": "Our DFT code, B3LYP relaxation (10 atoms, 3×3×3 k-mesh, spin-polarised, 22 steps): 3.2 min on 16 vCPUs (AMD EPYC)"}, {"method": "HSE06", "program": "our DFT code", "values": {"volume": 23.49, "a": 6.086, "b": 10.542, "c": 7.594, "β": 105.36}, "magnetic_order": "antiferromagnetic", "vCPU_hours": 3.1, "longest_run": "Our DFT code, HSE06 relaxation (10 atoms, 3×3×3 k-mesh, spin-polarised, 10 steps): 2.2 min on 16 vCPUs (Intel Xeon)"}, {"method": "HSE06+D3", "program": "our DFT code", "caution": "Some of these results are doubtful; see the notes after them.", "values": {"volume": 19.56, "a": 5.982, "b": 10.367, "c": 6.609, "β": 107.36}, "magnetic_order": "antiferromagnetic", "vCPU_hours": 2.3, "longest_run": "Our DFT code, r²SCAN+rVV10 single point with band energies (10 atoms, 200 k-points, bands at 119 k-points, spin-polarised): 54 s on 16 vCPUs (Intel Xeon)"}, {"method": "HSEsol", "program": "our DFT code", "values": {"volume": 21.04, "a": 6.015, "b": 10.421, "c": 6.998, "β": 106.37}, "magnetic_order": "antiferromagnetic", "vCPU_hours": 4.4, "longest_run": "Our DFT code, HSEsol relaxation (10 atoms, 3×3×3 k-mesh, spin-polarised, 6 steps): 4.1 min on 16 vCPUs (AMD EPYC)"}, {"method": "PBE0", "program": "our DFT code", "values": {"volume": 23.5, "a": 6.085, "b": 10.54, "c": 7.601, "β": 105.42}, "magnetic_order": "antiferromagnetic", "vCPU_hours": 3.6, "longest_run": "Our DFT code, PBE0 relaxation (10 atoms, 3×3×3 k-mesh, spin-polarised, 9 steps): 3.7 min on 16 vCPUs (Intel Xeon)"}, {"method": "r²SCAN0", "program": "our DFT code", "values": {"volume": 21.76, "a": 6.088, "b": 10.547, "c": 7.065, "β": 106.39}, "magnetic_order": "antiferromagnetic", "vCPU_hours": 3.2, "longest_run": "Our DFT code, r²SCAN0 relaxation (10 atoms, 3×3×3 k-mesh, spin-polarised, 9 steps): 3.7 min on 16 vCPUs (Intel Xeon)"}, {"method": "r²SCANh", "program": "our DFT code", "values": {"volume": 21.59, "a": 6.075, "b": 10.525, "c": 7.043, "β": 106.45}, "magnetic_order": "antiferromagnetic", "vCPU_hours": 2.2, "longest_run": "Our DFT code, r²SCAN relaxation (10 atoms, 80 k-points, spin-polarised, 9 steps): 66 s on 16 vCPUs (AMD EPYC)"}]}, "without_a_value": [{"methods": ["r²SCAN-L in VASP"], "why": "Our set-up doesn't run it."}], "notes_on_the_results": {"notes_on_several_methods": [{"methods": ["AM05", "BLYP", "revPBE", "RPBE", "revTPSS", "B3LYP"], "note": "Its relaxation moved far from the starting structure, so its bonding may differ from the real crystal's."}, {"methods": ["AM05", "BLYP", "revPBE", "RPBE", "B3LYP"], "note": "Its layers, chains or molecules are all but unbound in this functional, so its volume probably depends on where the relaxation stopped."}, {"methods": ["PBE+D3", "revPBE+D3", "r²SCAN+D3", "HSE06+D3"], "note": "D3's coefficients change steeply with this crystal's size, which may have given it a false cell, energy, modulus or magnetic order."}]}}